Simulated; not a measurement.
{"formula": "SrGa2Si2O8", "space_group": "P2_1/c", "property": "band gap under pressure", "method": {"name": "r²SCAN, from cells of slightly less and more volume with the shape and atoms relaxed, at 0 K", "program": "dft", "known_error": "In our tests of r²SCAN on nine mostly stiff crystals without moments, the gap's dE/d ln V was on average 1.0 eV from the measured one and its dE/dP 7 meV per GPa, though a soft crystal's error per GPa can be many times that."}, "notes": ["The remaining notes are on the crystal's structure and ground state.", "The gap in r²SCAN is typically 20 to 30% too narrow, by our tests."], "caution": "The crystal's structure or ground state is in some doubt; see the notes after the results.", "structure": {"cell": {"a": 8.406, "b": 9.512, "c": 9.01, "beta": 90.72}, "sites": [["Sr", "4e", 0.2484, 0.0865, 0.1113], ["Ga", "4e", 0.0731, 0.6902, 0.0534], ["Ga", "4e", 0.4305, 0.0747, 0.7282], ["Si", "4e", 0.0595, 0.0817, 0.7435], ["Si", "4e", 0.4463, 0.7008, 0.062], ["O", "4e", 0.0115, 0.0689, 0.3098], ["O", "4e", 0.0593, 0.6285, 0.6232], ["O", "4e", 0.0635, 0.1932, 0.6074], ["O", "4e", 0.2365, 0.0741, 0.8197], ["O", "4e", 0.2747, 0.6441, 0.0067], ["O", "4e", 0.4261, 0.1965, 0.5727], ["O", "4e", 0.4382, 0.6363, 0.6193], ["O", "4e", 0.4842, 0.0985, 0.3058]], "relaxed_in": "r²SCAN", "starting_structure": "a calculated one from the Materials Project"}, "values": {"gap_slope_with_pressure_meV_per_GPa": 33.8, "gap_slope_with_log_volume_eV": -2.55, "least_direct_gap_slope_with_log_volume_eV": -2.55, "hydrostatic_bulk_modulus_GPa": 75.6}, "ground_state": {"method": "r²SCAN", "program": "dft", "energy_above_hull_meV_per_atom": 0, "band_gap_eV": 4.77, "magnetic_order": "none"}, "notes_on_the_results": {"notes": ["With 2% less and more volume (steps of 0.02 in ln V), and the shape and atoms relaxed, the pressure changes by +1.57 and −1.45 GPa, which is a bulk modulus of 75.6 GPa. Each 1% of volume changes a by 0.25%, b by 0.26% and c by 0.49%, and the angles too.", "The r²SCAN gap changes by +51 meV when squeezed and by −51 meV when stretched, so dE/d ln V is −2.55 eV and dE/dP is 33.8 meV per GPa.", "The gap stays direct, so the least direct gap has nearly the same slope.", "The remaining notes are on the crystal's structure and ground state.", "Learned potentials relaxed some other structures of this formula and put them higher, and DFT didn't calculate them, so one may still be lower."]}, "run_times": {"this_property": ["r²SCAN relaxation in a fixed cell, 9 runs (52 atoms, 54 k-points): from 37 s (2 steps) to 88 s (5 steps) on 16 vCPUs (AMD EPYC), summing to 9.4 min.", "r²SCAN single point with band energies, 3 runs (52 atoms, 16 k-points, bands at 56 k-points): 43 to 50 s each on 16 vCPUs (AMD EPYC), summing to 2.3 min.", "Together these used 3.1 vCPU-hours."]}}